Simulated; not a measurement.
{"formula": "RbLiMg(BH4)4", "space_group": "Aea2", "property": "refractive index and optical absorption", "method": {"name": "r²SCAN by independent particles, moved to HSE06's gap, without excitons, local fields, phonons or spin–orbit coupling", "program": "dft", "known_error": "In our tests on 54 crystals with direct gaps over 1.2 eV, it missed the refractive index measured below the gap by 3% on average, while Abbe numbers were about a quarter too high, and absorption near the edge was often only half the measured."}, "notes": ["The onsets share the error of HSE06's gap. In our tests on 19 crystals other than halides to which it gave over 6 eV, HSE06 missed the measured gap, mostly an edge of absorption, by 0.65 eV on average, and was usually too narrow.", "Coordinates of k are in the reciprocal axes of the conventional cell.", "The remaining notes are on the crystal's structure and ground state.", "The gap in r²SCAN is typically 20 to 30% too narrow, by our tests."], "structure": {"cell": {"a": 8.125, "b": 9.374, "c": 12.339}, "sites": [["Rb", "4a", 0, 0, -0.0001], ["Li", "4a", 0, 0, 0.3568], ["Mg", "4a", 0, 0, 0.6415], ["B", "8b", 0.1065, 0.1669, 0.5054], ["B", "8b", 0.2444, 0.4976, 0.2531], ["H", "8b", 0.019, 0.1971, 0.5837], ["H", "8b", 0.0249, 0.1888, 0.4244], ["H", "8b", 0.1309, 0.0822, 0.768], ["H", "8b", 0.137, 0.0679, 0.2258], ["H", "8b", 0.1481, 0.0411, 0.5084], ["H", "8b", 0.2148, 0.4099, 0.1817], ["H", "8b", 0.2281, 0.2402, 0.5085], ["H", "8b", 0.2347, 0.4293, 0.8354]], "relaxed_in": "r²SCAN", "starting_structure": "a calculated one from the Alexandria database"}, "values": {"refractive_index_at_long_wavelengths": 1.54, "electronic_permittivity": 2.36, "refractive_index_at_589_nm": 1.55, "refractive_index_at_589_nm_by_polarisation": {"along a": 1.56, "along b": 1.54, "along c": 1.55}, "birefringence_at_long_wavelengths": 0.02, "birefringence_at_589_nm": 0.022, "abbe_number": 51, "onset_of_direct_absorption_at_1_per_μm_eV": 8.18, "onset_above_band_gap_eV": 0.41, "onset_of_direct_absorption_at_10_per_μm_eV": 8.47, "direct_absorption_at_589_nm_per_μm": 0, "efficiency_of_an_ideal_solar_cell_0.5_μm_thick_by_direct_absorption_percent": 0.0}, "ground_state": {"method": "r²SCAN", "program": "dft", "energy_above_hull_meV_per_atom": 0, "magnetic_order": "none"}, "notes_on_the_results": {"notes": ["Every transition is moved up by 0.83 eV, which makes the least direct gap 7.85 eV, as in HSE06. The band gap in HSE06 is 7.77 eV, and without phonons nothing is absorbed between the two.", "The transition across r²SCAN's least direct gap, at the zone-boundary point k = (0, 0, 1), is forbidden or nearly so: its Kane energy 2|p|²/m is under 0.01 eV. The first transition at that point whose mean Kane energy is 1 eV or more lies 0.52 eV higher.", "Direct absorption that is under 1 per μm, but can still matter in a thick piece, begins at the least direct gap of 7.85 eV.", "Some polarisation reaches 1 per μm at 8.17 eV, and at 8.29 eV all of them do, a spread of 0.12 eV. By axis, it is first reached at 8.17 eV along a, 8.29 eV along b and 8.18 eV along c.", "Up to 15 eV, the mean ε₂, smoothed by 0.1 eV, has a peak of 5.0 at 10.2 eV."]}, "run_times": {"this_property": ["HSE06 single point with band energies (46 atoms, 3×3×3 k-mesh, bands at 5 k-points): 14 s on 16 vCPUs (AMD EPYC).", "r²SCAN single point with independent-particle optics (46 atoms, 36 k-points, 18-point k-mesh for the optics, 177 bands, k·p interpolation between the k-points): 58 s on 4 vCPUs (AMD EPYC).", "r²SCAN single point with independent-particle optics (46 atoms, 36 k-points, 1 k-point for the optics, 88 empty bands): 9 s on 16 vCPUs (AMD EPYC).", "Together these used 10 vCPU-minutes."]}}